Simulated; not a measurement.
{"formula": "K4Ge9O20", "space_group": "I4_1/a", "property": "effective masses", "method": {"name": "r²SCAN without spin–orbit coupling or phonons, as the bare bands' conductivity masses, averaged over each edge's carriers at 300 K", "program": "The DFT code and BoltzTraP2 26.3.1", "known_error": "We have no test on bands as narrow as its holes', whose masses depend strongly on the functional, and whose real carriers often hop as small polarons, while in our tests the electrons' masses of 12 semiconductors were 8% off HSE06's."}, "notes": ["A carrier's mass is the harmonic mean over directions.", "The distance to the next band is the least at one k-point, among the states within 0.1 eV of the edge.", "A density-of-states mass gives the effective density of states at 300 K, and can lie under the conductivity mass where a band isn't parabolic.", "Values are capped at 50 mₑ. A heavier mass is only rough, and the interpolation's noise can make it far too light.", "Coordinates of k are in the reciprocal axes of the conventional cell.", "The remaining notes are on the crystal's structure and ground state.", "The gap in r²SCAN is typically 20 to 30% too narrow, by our tests."], "caution": "Some of these results are doubtful; see the notes after them.", "values": {"electron_mass_mₑ": 0.43, "electron_density_of_states_mass_mₑ": 0.42, "effective_density_of_conduction_states_at_300_K_per_cm3": 6.9e+18, "conduction_bottom_at": "Γ", "distance_to_the_next_conduction_band_eV": 1.25, "hole_mass_mₑ": "over 50", "hole_masses_by_direction_mₑ": {"in the ab plane": "over 50", "along c": "over 50"}, "hole_density_of_states_mass_mₑ": 34, "effective_density_of_valence_states_at_300_K_per_cm3": 4.9e+21, "valence_top_at": "zone-boundary point k = (1, 0, 0)", "distance_to_the_next_valence_band_eV": 0.0}, "structure": {"origin_choice": 2, "cell": {"a": 15.777, "c": 7.542}, "sites": [["K", "16f", 0.0861, 0.0569, 0.1561], ["Ge", "4a", 0, 0.25, 0.125], ["Ge", "16f", 0.024, 0.342, 0.7586], ["Ge", "16f", 0.1409, 0.057, 0.683], ["O", "16f", 0.0212, 0.3283, 0.5062], ["O", "16f", 0.0284, 0.3391, 0.0013], ["O", "16f", 0.0375, 0.0571, 0.7628], ["O", "16f", 0.1272, 0.4009, 0.7513], ["O", "16f", 0.1731, 0.4539, 0.3768]], "relaxed_in": "r²SCAN", "starting_structure": "a calculated one from the Materials Project"}, "ground_state": {"method": "r²SCAN", "program": "dft", "energy_above_hull_meV_per_atom": 0, "magnetic_order": "none"}, "notes_on_the_results": {"notes": ["Holes, whose edge lies at the zone-boundary point k = (1, 0, 0): 140 mₑ in the ab plane and 150 along c, with a harmonic mean of 150. Their density-of-states mass, with all bands and valleys, is 33.6 mₑ. Two bands meet at the edge, to within 5 meV.", "HSE06 puts the valence top near k = (1, 0, 0.33), so the holes' masses may differ from these."]}, "run_times": {"this_property": ["r²SCAN single point with band energies, 6 runs (66 atoms, 3×3×3 k-mesh): from 10 s (bands at 1 k-point) to 4.5 min (bands at 320 k-points) on 16 vCPUs, summing to 11 min.", "BoltzTraP2, band interpolation and Boltzmann transport (66 atoms, 21 bands, 137 irreducible k-points): 4 s on 4 vCPUs (AMD EPYC).", "Together these used 2.9 vCPU-hours."]}}